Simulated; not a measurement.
{"material": "ZrO2 with Mg on 6.25% of the cation sites and Ta on 12.5% of the cation sites, stress-free", "wanted": "its permittivity, stiffness and piezoelectric constants", "series": ["Fluorite oxides with 2 Mg on cation sites and 4 Ta on cation sites, in a cell of 32 formula units, stress-free: the host changes", "ZrO2 with n Mg on cation sites and 2n Ta on cation sites, in a cell of 32 formula units, stress-free: the number n changes", "ZrO2 with 2 X on cation sites and 4 Ta on cation sites, in a cell of 32 formula units, stress-free: the element X changes"], "method": "Plane-wave PAW DFT in our DFT code, at 0 K, in a neutral periodic cell of 32 formula units, Zr26Ta4Mg2O64, with a smooth cutoff centred at 570 eV (510 in HSE06). Structures were searched with the learned potential PET-MAD, and relaxed on the forces of r²SCAN+rVV10. The cations are in one fixed quasi-random arrangement. The search for the tetragonal phase leans against forms in which Hf and Zr lose their eighth bond, so such a form can lie lower. The cell's edges are relaxed and its angles held, but for the monoclinic one. Values in r²SCAN, PBEsol, LDA and HSE06 are each relaxed again in that functional, on its own lattice. Gaps are between the last filled and the first empty level on four k-points that include Γ, after a search for lower electronic states. Optical permittivities and Born charges are by perturbation theory, on k-points that our DFT code refines. The ions' harmonic response, the stiffness and the Berry phases are by finite differences on the k-point (¼, ¼, ¼), and in HSE06 on those four points.", "definitions": "Permittivities are relative and at fixed strain, stiffnesses are at fixed field, and piezoelectric constants are the proper ones. All are those of one domain, with no part from moving walls, hopping defects or a change of phase. Axes 1, 2 and 3 are x, y and z, which lie along or near each cell's a, b and c. In the polar phase a is the long axis, and c points along the polarisation as counted from the fluorite structure. The tetragonal phase has a cell like the fluorite's, and its fourfold axis is that of its largest shift, which is usually a. d33f is along c, with the plane across it clamped. A mean is a third of the trace. The effective polar frequency is that at which one vibration with all the Born charges' strength would give the ions' part of the permittivity. The shifts are means along axis 3, for a field or a strain along it, and linearity is tested only there. Coordinations are Hoppe's effective ones.", "known_errors": ["Mean errors of r²SCAN+rVV10 against measurements at room temperature, with marks that were set beforehand: monoclinic and polar fluorites' static permittivity, 17% on 4 values (mark 25%); bulk yttria-stabilised zirconia's static permittivity, 21% on 4 values (mark 20%) and 44% on 1 change with doping, which misses; doped tetragonal and cubic films' static permittivity, 41% on 6 values (mark 25%), which misses; yttria-stabilised zirconia's optical permittivity, 9% on 1 value (mark 10%).", "For HfO2 and its alloys alone, the sizes were off by these amounts: static permittivity −31 to +145% (8 values).", "For ZrO2 and its alloys alone, the sizes were off by these amounts: static permittivity −11 to +27% (6 values); optical permittivity +9% (1 value).", "Laboratories differ by up to about half on these permittivities. Stiffnesses, piezoelectric constants, strained films and uncompensated vacancies weren't checked against measurements.", "Against denser k-meshes, in one or two doped cells, the semilocal permittivities, stiffnesses and e33 moved by 0.2% at most, and the shears' e by under 2%, but the one k-point splits tetragonal HfO2's two equal principal values by up to 6%.", "In 16 polar cells VASP, along our DFT code's patterns of shifts, differed on average by 2.9% in the ions' part of ε33, 3.7% in e33 and 0.6% in C33.", "In 3 doped hafnias, the standard deviation between two or three quasi-random arrangements was 0 to 2% in the monoclinic phase's mean static permittivity, 1 to 5% in the polar one's, 18 to 39% in the tetragonal one's and 7 to 43% in e33.", "In 5 doped zirconias, the standard deviation between two or three quasi-random arrangements was 0 to 1% in the monoclinic phase's mean static permittivity, 1 to 10% in the polar one's, 2 to 7% in the tetragonal one's and 3 to 32% in e33."], "doubts": ["Some of these results are doubtful; see the notes after them."], "phases": {"polar orthorhombic (Pca2₁)": {"mean_static_permittivity": {"r²SCAN+rVV10": 25.8, "r²SCAN": 26.9, "PBEsol": 27.0, "LDA": 25.3, "HSE06": 25.9}, "static_permittivity_11_22_33": {"r²SCAN+rVV10": [21.8, 27.8, 27.7], "r²SCAN": [22.2, 29.2, 29.1], "PBEsol": [23.1, 29.8, 28.3], "LDA": [21.7, 27.7, 26.4], "HSE06": [21.3, 28.2, 28.1]}, "mean_optical_permittivity": {"r²SCAN+rVV10": 5.05, "r²SCAN": 5.02, "PBEsol": 5.5, "LDA": 5.5, "HSE06": 4.67}, "e33_C_per_m2": {"r²SCAN+rVV10": -1.74, "r²SCAN": -1.64, "PBEsol": -1.6, "LDA": -1.8, "HSE06": -1.59}, "e31_C_per_m2": {"r²SCAN+rVV10": -2.16, "r²SCAN": -2.61, "PBEsol": -1.97, "LDA": -1.48, "HSE06": -2.71}, "e32_C_per_m2": {"r²SCAN+rVV10": -1.95, "r²SCAN": -2.0, "PBEsol": -1.81, "LDA": -1.74, "HSE06": -1.91}, "e15_C_per_m2": {"r²SCAN+rVV10": -0.29, "r²SCAN": -0.37, "PBEsol": -0.27, "LDA": -0.17, "HSE06": -0.4}, "e24_C_per_m2": {"r²SCAN+rVV10": 0.72, "r²SCAN": 0.72, "PBEsol": 0.77, "LDA": 0.8, "HSE06": 0.62}, "d33_pm_per_V": {"r²SCAN+rVV10": -2.7, "r²SCAN": -2.1, "PBEsol": -2.5, "LDA": -3.4, "HSE06": -1.9}, "d31_pm_per_V": {"r²SCAN+rVV10": -4.5, "r²SCAN": -7.0, "PBEsol": -4.1, "LDA": -1.7, "HSE06": -7.9}, "d32_pm_per_V": {"r²SCAN+rVV10": -2.8, "r²SCAN": -2.5, "PBEsol": -2.7, "LDA": -2.7, "HSE06": -2.1}, "d15_pm_per_V": {"r²SCAN+rVV10": -3.6, "r²SCAN": -5.1, "PBEsol": -3.5, "LDA": -2.0, "HSE06": -5.7}, "d24_pm_per_V": {"r²SCAN+rVV10": 8.8, "r²SCAN": 9.0, "PBEsol": 10.1, "LDA": 9.9, "HSE06": 7.4}, "d33f_pm_per_V": {"r²SCAN+rVV10": -4.74, "r²SCAN": -4.45, "PBEsol": -4.51, "LDA": -4.93, "HSE06": -4.16}, "C11_C22_C33_GPa": {"r²SCAN+rVV10": [341, 374, 367], "r²SCAN": [306, 372, 369], "PBEsol": [334, 361, 355], "LDA": [377, 380, 366], "HSE06": [297, 385, 381]}, "C23_C13_C12_GPa": {"r²SCAN+rVV10": [119, 94, 130], "r²SCAN": [118, 81, 115], "PBEsol": [119, 97, 130], "LDA": [126, 116, 153], "HSE06": [121, 76, 112]}, "C44_C55_C66_GPa": {"r²SCAN+rVV10": [82, 81, 118], "r²SCAN": [80, 73, 111], "PBEsol": [76, 76, 112], "LDA": [81, 85, 122], "HSE06": [84, 70, 112]}, "Hill_bulk_and_shear_moduli_GPa": {"r²SCAN+rVV10": [196, 103], "r²SCAN": [185, 99], "PBEsol": [193, 98], "LDA": [212, 104], "HSE06": [185, 100]}, "gap_eV": {"r²SCAN+rVV10": 3.93, "r²SCAN": 3.96, "PBEsol": 3.45, "LDA": 3.42, "HSE06": 5.13}, "lattice_constants_A": {"r²SCAN+rVV10": [5.252, 5.027, 5.059], "r²SCAN": [5.272, 5.039, 5.074], "PBEsol": [5.241, 5.02, 5.05], "LDA": [5.194, 4.984, 5.009], "HSE06": [5.258, 5.025, 5.062]}, "what_explains_them_in_r²SCAN+rVV10": {"volume_per_cation_site_A3": 33.39, "density_g_per_cm3": 6.477, "by_element": {"Ta": {"coordination": 6.5, "bond_A": 2.04, "bader_charge_e": 3.03, "mean_born_charge_e": 6.23, "shift_against_O_pm_per_MV_per_cm": 0.81, "shift_against_O_pm_per_percent_of_strain": -1.07}, "Zr": {"coordination": 6.6, "bond_A": 2.139, "bader_charge_e": 2.69, "mean_born_charge_e": 5.38, "shift_against_O_pm_per_MV_per_cm": 0.94, "shift_against_O_pm_per_percent_of_strain": -1.22}, "Mg": {"coordination": 6.2, "bond_A": 2.15, "bader_charge_e": 1.78, "mean_born_charge_e": 2.4, "shift_against_O_pm_per_MV_per_cm": 1.02, "shift_against_O_pm_per_percent_of_strain": -1.4}, "O": {"coordination": 3.3, "bond_A": 2.123, "bader_charge_e": -1.34, "mean_born_charge_e": -2.65}}, "largest_shear_stress_that_the_held_shape_leaves_GPa": 0.3, "anions'_mean_polar_shift_A": 0.275, "effective_polar_frequency_per_cm": 301, "ions'_part_of_the_permittivity_33": {"linear": 22.7, "between fields of ±1 MV/cm": 22.8}, "with_the_ions_clamped": {"e33_C_per_m2": 0.62, "C33_GPa": 432}, "ions'_part_of_e33_C_per_m2": {"linear": -2.36, "between strains of ±0.5%": -2.36}}}, "tetragonal (P4₂/nmc)": {"mean_static_permittivity": {"r²SCAN+rVV10": 46.2, "r²SCAN": 57.7, "PBEsol": 47.8, "LDA": 49.1, "HSE06": 49.4}, "static_permittivity's_principal_values": {"r²SCAN+rVV10": [19.2, 57.7, 61.8], "r²SCAN": [19.5, 62.8, 90.7], "PBEsol": [20.6, 59.1, 63.6], "LDA": [20.7, 54.6, 72.1], "HSE06": [19.5, 56.6, 72.0]}, "mean_optical_permittivity": {"r²SCAN+rVV10": 5.06, "r²SCAN": 5.03, "PBEsol": 5.53, "LDA": 5.55, "HSE06": 4.68}, "Hill_bulk_and_shear_moduli_GPa": {"r²SCAN+rVV10": [189, 67]}, "gap_eV": {"r²SCAN+rVV10": 4.04, "r²SCAN": 4.09, "PBEsol": 3.55, "LDA": 3.52, "HSE06": 5.26}, "lattice_constants_A": {"r²SCAN+rVV10": [5.201, 5.054, 5.067], "r²SCAN": [5.228, 5.065, 5.079], "PBEsol": [5.181, 5.046, 5.059], "LDA": [5.117, 5.009, 5.02], "HSE06": [5.213, 5.05, 5.066]}, "share_of_Hf_and_Zr_with_eight_bonds_of_those_that_vacancies_allow": {"r²SCAN+rVV10": 0.81, "r²SCAN": 0.77, "PBEsol": 0.81, "LDA": 0.88, "HSE06": 0.77}, "what_explains_them_in_r²SCAN+rVV10": {"volume_per_cation_site_A3": 33.29, "density_g_per_cm3": 6.496, "by_element": {"Ta": {"coordination": 6.1, "bond_A": 2.019, "bader_charge_e": 3.03, "mean_born_charge_e": 6.32, "shift_against_O_pm_per_MV_per_cm": 2.24}, "Zr": {"coordination": 6.5, "bond_A": 2.143, "bader_charge_e": 2.69, "mean_born_charge_e": 5.41, "shift_against_O_pm_per_MV_per_cm": 2.29}, "Mg": {"coordination": 4.9, "bond_A": 2.068, "bader_charge_e": 1.77, "mean_born_charge_e": 2.34, "shift_against_O_pm_per_MV_per_cm": 2.28}, "O": {"coordination": 3.2, "bond_A": 2.12, "bader_charge_e": -1.34, "mean_born_charge_e": -2.67}}, "largest_shear_stress_that_the_held_shape_leaves_GPa": 0.5, "anions'_mean_tetragonal_shift_along_a_b_c_A": [0.3, 0.01, 0.02], "effective_polar_frequency_per_cm": 214, "ions'_part_of_the_permittivity_33": {"linear": 55.3, "between fields of ±1 MV/cm": 55.7}}}, "monoclinic (P2₁/c)": {"mean_static_permittivity": {"r²SCAN+rVV10": 20.3, "r²SCAN": 20.7, "PBEsol": 21.1, "LDA": 20.0, "HSE06": 19.9}, "static_permittivity's_principal_values": {"r²SCAN+rVV10": [16.6, 21.2, 23.1], "r²SCAN": [17.0, 21.5, 23.5], "PBEsol": [17.4, 21.9, 24.2], "LDA": [16.4, 20.7, 22.8], "HSE06": [16.7, 20.5, 22.5]}, "mean_optical_permittivity": {"r²SCAN+rVV10": 4.88, "r²SCAN": 4.84, "PBEsol": 5.3, "LDA": 5.3, "HSE06": 4.51}, "Hill_bulk_and_shear_moduli_GPa": {"r²SCAN+rVV10": [169, 91]}, "gap_eV": {"r²SCAN+rVV10": 3.95, "r²SCAN": 3.93, "PBEsol": 3.41, "LDA": 3.41, "HSE06": 5.06}, "lattice_constants_A": {"r²SCAN+rVV10": [5.267, 5.096, 5.197], "r²SCAN": [5.306, 5.121, 5.192], "PBEsol": [5.272, 5.098, 5.181], "LDA": [5.217, 5.054, 5.15], "HSE06": [5.3, 5.118, 5.168]}, "what_explains_them_in_r²SCAN+rVV10": {"angles_deg": [90.0, 90.0, 99.1], "volume_per_cation_site_A3": 34.43, "density_g_per_cm3": 6.282, "by_element": {"Ta": {"coordination": 6.3, "bond_A": 2.032, "bader_charge_e": 3.02, "mean_born_charge_e": 6.19, "shift_against_O_pm_per_MV_per_cm": 0.57}, "Zr": {"coordination": 6.7, "bond_A": 2.137, "bader_charge_e": 2.68, "mean_born_charge_e": 5.3, "shift_against_O_pm_per_MV_per_cm": 0.57}, "Mg": {"coordination": 6.4, "bond_A": 2.158, "bader_charge_e": 1.78, "mean_born_charge_e": 2.42, "shift_against_O_pm_per_MV_per_cm": 0.78}, "O": {"coordination": 3.4, "bond_A": 2.123, "bader_charge_e": -1.33, "mean_born_charge_e": -2.62}}, "effective_polar_frequency_per_cm": 344, "ions'_part_of_the_permittivity_33": {"linear": 16.3, "between fields of ±1 MV/cm": 16.3}}}}, "changes": {"from": "ZrO2, stress-free", "the polar phase's mean static permittivity": {"r²SCAN+rVV10": 0.8, "r²SCAN": 1.1, "PBEsol": 0.6, "LDA": 0.8, "HSE06": 1.1, "methods_agree_on_the_sign": "yes"}, "the polar phase's e33, in C/m²": {"r²SCAN+rVV10": -0.08, "r²SCAN": -0.16, "PBEsol": -0.04, "LDA": -0.02, "HSE06": -0.18, "methods_agree_on_the_sign": "yes"}, "the polar phase's d33 with its plane clamped, in pm/V": {"r²SCAN+rVV10": -0.31, "r²SCAN": -0.55, "PBEsol": -0.22, "LDA": -0.17, "HSE06": -0.6, "methods_agree_on_the_sign": "yes"}, "the tetragonal phase's mean static permittivity": {"r²SCAN+rVV10": -2.5, "r²SCAN": 0.9, "PBEsol": -3.7, "LDA": 8.9, "HSE06": -2.9, "methods_agree_on_the_sign": "no"}, "the monoclinic phase's mean static permittivity": {"r²SCAN+rVV10": 0.5, "r²SCAN": 0.6, "PBEsol": 0.5, "LDA": 0.5, "HSE06": 0.7, "methods_agree_on_the_sign": "yes"}}, "r²SCAN+rVV10_structure_of_the_polar_phase": {"cell_A": [[10.505, 0.0, 0.0], [0.0, 10.054, 0.0], [0.0, 0.0, 10.119]], "fractional_positions": {"Ta": "0.9819 0.9905 0.9983; 0.4846 0.4909 0.5041; 0.5197 0.2575 0.2490; 0.2689 0.4952 0.7536", "Zr": "0.9830 0.9935 0.5009; 0.0095 0.7559 0.7499; 0.0176 0.7585 0.2506; 0.9815 0.4929 0.9969; 0.9814 0.4936 0.5048; 0.0126 0.2625 0.7533; 0.0140 0.2618 0.2537; 0.7596 0.9874 0.7516; 0.7644 0.9917 0.2460; 0.7244 0.7471 0.9837; 0.7351 0.7580 0.5002; 0.7676 0.4950 0.2498; 0.7370 0.2631 0.9959; 0.7351 0.2632 0.5065; 0.4864 0.9856 0.9985; 0.4866 0.9856 0.5096; 0.5175 0.7592 0.2547; 0.4874 0.4949 0.9933; 0.5177 0.2585 0.7497; 0.2665 0.9898 0.7524; 0.2657 0.9932 0.2508; 0.2368 0.7588 0.0039; 0.2368 0.7622 0.5050; 0.2665 0.4910 0.2508; 0.2360 0.2547 0.9983; 0.2337 0.2589 0.5022", "Mg": "0.7657 0.4994 0.7409; 0.5191 0.7498 0.7411", "O": "0.8652 0.8581 0.8781; 0.8828 0.8568 0.6254; 0.8658 0.8564 0.3726; 0.8947 0.8670 0.1231; 0.9319 0.5934 0.8236; 0.8181 0.5937 0.5637; 0.9385 0.5892 0.3185; 0.8187 0.5922 0.0748; 0.8738 0.3502 0.8786; 0.8826 0.3553 0.6255; 0.8646 0.3579 0.3760; 0.8852 0.3552 0.1264; 0.9374 0.0849 0.8260; 0.8158 0.0914 0.5699; 0.9315 0.0924 0.3190; 0.8181 0.0862 0.0603; 0.6159 0.8998 0.8738; 0.6328 0.8892 0.6232; 0.6165 0.9011 0.3732; 0.6346 0.8894 0.1242; 0.6715 0.6509 0.8262; 0.5600 0.6515 0.5525; 0.6859 0.6630 0.3175; 0.5628 0.6553 0.0788; 0.6093 0.3832 0.8799; 0.6251 0.4029 0.6196; 0.6061 0.3939 0.3752; 0.6359 0.3912 0.1294; 0.6861 0.1610 0.8172; 0.5688 0.1594 0.5710; 0.6827 0.1692 0.3134; 0.5661 0.1581 0.0821; 0.3567 0.8631 0.8825; 0.3811 0.8523 0.6291; 0.3688 0.8624 0.3779; 0.3834 0.8533 0.1291; 0.4228 0.5857 0.8140; 0.3160 0.5815 0.5712; 0.4350 0.5869 0.3310; 0.3157 0.5858 0.0708; 0.3581 0.3593 0.8708; 0.3843 0.3626 0.6255; 0.3719 0.3532 0.3757; 0.3937 0.3514 0.1268; 0.4322 0.0952 0.8245; 0.3199 0.0927 0.5716; 0.4377 0.1023 0.3165; 0.3157 0.0900 0.0719; 0.1071 0.8916 0.8803; 0.1326 0.8981 0.6270; 0.1179 0.8951 0.3762; 0.1338 0.8999 0.1228; 0.1861 0.6553 0.8121; 0.0687 0.6631 0.5678; 0.1902 0.6634 0.3171; 0.0687 0.6601 0.0700; 0.1228 0.4034 0.8721; 0.1386 0.3986 0.6303; 0.1177 0.3966 0.3772; 0.1368 0.3856 0.1249; 0.1815 0.1608 0.8202; 0.0657 0.1641 0.5681; 0.1838 0.1615 0.3199; 0.0613 0.1495 0.0648"}}, "notes_on_the_results": {"doubts": ["In r²SCAN and HSE06 the tetragonal cell has distorted with the cell's own period, and only 77% of the Hf and Zr that could have eight bonds keep them. That can halve its permittivity."]}, "run_times": ["one phase's search with PET-MAD, and its r²SCAN+rVV10 relaxations in our DFT code, 6 runs (96 atoms): 181 to 982 s each on 8 vCPUs (AMD EPYC, Intel Xeon).", "r²SCAN+rVV10 relaxations and responses to fields and strains, for 3 phases, in our DFT code (96 atoms): 3,475 s on 16 vCPUs (Intel Xeon).", "the phases relaxed again in r²SCAN, in our DFT code, with steps from PET-MAD (96 atoms): 173 s on 8 vCPUs (Intel Xeon).", "r²SCAN relaxations and responses to fields and strains, for 3 phases, in our DFT code (96 atoms): 1,468 s on 16 vCPUs (AMD EPYC).", "the phases relaxed again in PBEsol, in our DFT code, with steps from PET-MAD (96 atoms): 134 s on 8 vCPUs (Intel Xeon).", "PBEsol relaxations and responses to fields and strains, for 3 phases, in our DFT code (96 atoms): 1,358 s on 16 vCPUs (AMD EPYC).", "the phases relaxed again in LDA, in our DFT code, with steps from PET-MAD (96 atoms): 129 s on 8 vCPUs (Intel Xeon).", "LDA relaxations and responses to fields and strains, for 3 phases, in our DFT code (96 atoms): 980 s on 16 vCPUs (AMD EPYC).", "HSE06 relaxations and responses to fields and strains, for 3 phases, in our DFT code (96 atoms): 395 s on one H100."]}